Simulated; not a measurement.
{"formula": "K2UO2Br4", "space_group": "C2/m", "property": "electric field gradients and quadrupole couplings", "method": {"name": "r²SCAN+rVV10", "program": "dft", "known_error": "In our tests on 74 crystals, 83 quadrupole couplings of various elements lay typically 10% from the measured ones, and within 25% four times in five, though small ones can be far off."}, "notes": ["The gradients are for atoms at rest. Vzz is the tensor's principal value of largest size. A coupling is the size of eQVzz/h, for the isotope's tabulated quadrupole moment Q (Stone, IAEA, INDC(NDS)-0833, 2021). The gradients are calculated with harder PAW data than usual, which can change the gradients at elements other than U by about a tenth.", "Spin–orbit coupling is left out, which can move the gradients at and beside U. In our tests it moved some heavy elements' by next to nothing, and Bi's in Bi₂Se₃ by over half.", "The remaining notes are on the crystal's structure and ground state.", "Where empty 5f levels set the gap, that in r²SCAN+rVV10 can be far narrower than a hybrid functional's, and we haven't tested it against measurement.", "With spin–orbit coupling a gap in r²SCAN+rVV10 is usually too narrow, so it needn't be nearer the real one than the gap without."], "structure": {"cell": {"a": 11.574, "b": 7.823, "c": 5.583, "beta": 93.24}, "sites": [["K", "4i", 0.3471, 0, 0.726], ["U", "2a", 0, 0, 0], ["O", "4i", 0.113, 0, 0.2264], ["Br", "8j", 0.1179, 0.2627, 0.7632]], "relaxed_in": "r²SCAN+rVV10", "starting_structure": "a calculated one, made by putting other elements into a structure from the Materials Project or the Crystallography Open Database and relaxing it with the learned potential PET-OMat"}, "values": {"sites": {"K": {"Vzz_1e21_V_per_m2": 0.46, "asymmetry": 0.75, "isotope": "39K", "quadrupole_coupling_size_MHz": 0.664, "highest_NQR_line_MHz": 0.362}, "U": {"Vzz_1e21_V_per_m2": 67.2, "asymmetry": 0.11, "Vzz_axis": "towards a neighbouring O"}, "O": {"Vzz_1e21_V_per_m2": -0.21, "asymmetry": 0.7, "isotope": "17O", "quadrupole_coupling_size_MHz": 0.128, "highest_NQR_line_MHz": 0.036}, "Br": {"Vzz_1e21_V_per_m2": -12.5, "asymmetry": 0.65, "isotope": "79Br", "quadrupole_coupling_size_MHz": 93.1, "highest_NQR_line_MHz": 49.7}}}, "ground_state": {"method": "r²SCAN+rVV10", "program": "dft", "energy_above_hull_meV_per_atom": 0, "magnetic_order": "none"}, "run_times": {"this_property": ["r²SCAN+rVV10 single point with electric field gradients (9 atoms, 180 k-points, 800 eV cutoff): 31 s on 16 vCPUs (Intel Xeon)."]}}